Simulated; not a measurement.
{"formula": "Sr2InNbO6", "space_group": "C2/m", "property": "elastic stiffness", "method": {"name": "r²SCAN, from the stresses under strains of about 1% with the atoms relaxed, at 0 K", "program": "dft", "known_error": "In our tests of r²SCAN on semiconductors and insulators without moments, the bulk modulus was typically 6% from the measured one (167 crystals), and the shear modulus 4%, mostly too high (57)."}, "notes": ["The constants are the independent ones, in Voigt's notation, with x along a and y in the plane of a and b.", "The first three moduli are a polycrystal's, as Hill's means of Reuss's and Voigt's bounds, and they give the sound speeds and the Debye temperature. The hydrostatic bulk modulus is a single crystal's, in the limit of zero pressure. The minimum conductivity is Cahill's estimate of what vibrations alone would carry in the same solid fully disordered, at high temperature, and isn't the crystal's.", "An elastically stable crystal can still have unstable vibrations.", "The remaining notes are on the crystal's structure and ground state.", "In a wide-gap oxide of Ti, V, Nb, Ta, Mo or W, the gap in r²SCAN is typically 0 to 15% below the measured edge of absorption, by our tests."], "values": {"bulk_modulus_GPa": 159, "shear_modulus_GPa": 70.1, "young_modulus_GPa": 183, "poisson_ratio": 0.31, "elastically_stable": true, "elastic_constants_GPa": {"C11": 273, "C12": 89.6, "C13": 116, "C22": 264, "C23": 109, "C33": 273, "C44": 53.4, "C55": 84.0, "C66": 56.8, "C15": -1.9, "C25": -10.4, "C35": -15.4, "C46": 2.7}, "density_g_per_cm3": 5.91, "hydrostatic_bulk_modulus_GPa": 158, "bulk_modulus_bounds_GPa": [158, 160], "shear_modulus_bounds_GPa": [68.4, 71.8], "universal_anisotropy_index": 0.26, "bulk_over_shear_modulus": 2.27, "young_moduli_along_x_y_z_GPa": [215, 211, 200], "linear_compressibilities_along_x_y_z_per_TPa": [2.11, 2.32, 1.87], "longitudinal_sound_speed_km_per_s": 6.54, "transverse_sound_speed_km_per_s": 3.44, "mean_sound_speed_km_per_s": 3.85, "debye_temperature_K": 482, "minimum_lattice_thermal_conductivity_W_per_m_K": 1.3}, "structure": {"cell": {"a": 9.924, "b": 5.746, "c": 5.786, "beta": 125.39}, "sites": [["Sr", "4i", 0.2496, 0, 0.7409], ["In", "2a", 0, 0, 0], ["Nb", "2d", 0, 0.5, 0.5], ["O", "4i", 0.261, 0, 0.1843], ["O", "8j", 0.0418, 0.2584, 0.303]], "relaxed_in": "r²SCAN", "starting_structure": "a calculated one from the Alexandria database"}, "ground_state": {"method": "r²SCAN", "program": "dft", "energy_above_hull_meV_per_atom": 0, "magnetic_order": "none"}, "run_times": {"this_property": ["r²SCAN relaxation in a fixed cell for the elastic constants, 9 runs (10 atoms, 5×5×5 k-mesh): from 7 s (3 steps) to 11 s (4 steps) on 16 vCPUs, summing to 81 s."]}}